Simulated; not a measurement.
{"formula": "Mg3In2Sn3", "space_group": "C2", "property": "relaxed structure and formation energy", "method": {"name": "r²SCAN", "program": "dft", "known_error": "On alloys and other crystals with few anions or none in our tests, it missed measured formation enthalpies by 0.05 eV per atom and volumes by 1.5% on average. Its competing phases and elements may have used any of our builds. Put on one zero, their energies agreed within 0.13 meV per atom in nine of ten, but about one magnetic run in fifty ended in another state."}, "notes": ["A learned potential took the relaxation's first steps, and DFT finished it. No distortion of lower symmetry was looked for, except any that an order of spins or orbitals brings, so the crystal may be unstable against one.", "The values with spin–orbit coupling rest on a further run, with no atom moved. All the others leave it out.", "The hull is built from a list of measured and predicted phases of these elements, in the same method. Most of those were relaxed by a learned potential and then loosely by DFT, which in a few left the potential's cell as it was.", "The states at the Fermi level are averaged over about 0.1 eV.", "A label such as Mg1 counts that element's sites, in the structure's order.", "The formation energy is relative to hcp Mg, tetragonal In and grey Sn.", "r²SCAN puts grey tin, the reference for Sn, about 0.1 eV per atom too far below white tin, the metal (against the real difference in Mehl et al., arXiv:2010.07168). So a metal's formation energy can be about 0.1 eV too high for each Sn atom, as our fit to measured intermetallics also finds, with a wide scatter. That changes its energy above the hull only where elemental Sn is a competing phase."], "values": {"formation_energy_eV_per_atom": 0.003, "energy_above_hull_meV_per_atom": 149, "cohesive_energy_eV_per_atom": 2.46, "band_gap_eV": 0.0, "states_at_fermi_level_per_eV_per_atom": 0.4, "unenhanced_sommerfeld_coefficient_mJ_per_K2_per_mol_of_atoms": 0.94, "density_g_per_cm3": 5.47, "volume_Å3_per_atom": 25.0, "magnetic_order": "none", "formation_energy_with_spin_orbit_eV_per_atom": 0.002, "band_gap_with_spin_orbit_eV": 0.0, "states_at_fermi_level_with_spin_orbit_per_eV_per_atom": 0.4, "dimensions_of_bonding": 3, "is_polar": true, "nearest_neighbours_Å": {"Mg–Sn": 2.99, "Mg–In": 3.1}, "neighbours": {"Mg1": "4 Sn (2 at 2.99 and 2 at 3.01 Å), 2 In at 3.17 Å and 4 Mg (2 at 3.31 and 2 at 3.35 Å)", "Mg2": "4 Sn (2 at 3.00, 1 at 3.05 and 1 at 3.31 Å), 3 In (1 at 3.10, 1 at 3.11 and 1 at 3.19 Å) and 3 Mg (1 at 3.19, 1 at 3.31 and 1 at 3.35 Å)", "In": "4 Mg at 3.10 to 3.19 Å and 6 Sn at 3.12 to 3.53 Å", "Sn1": "4 Mg (2 at 3.00 and 2 at 3.01 Å), 4 In (2 at 3.21 and 2 at 3.30 Å) and 2 Sn at 3.55 Å", "Sn2": "4 Mg at 2.99 to 3.31 Å, 4 In at 3.12 to 3.53 Å and 3 Sn (1 at 3.23, 1 at 3.35 and 1 at 3.55 Å)"}, "shortest_distances_of_other_pairs_Å": {"In–In": 3.91}, "lowest_mixture_of_other_formulas": [{"formula": "Mg2Sn", "space_group": "Fm-3m", "share_of_atoms": 0.562, "formation_energy_eV_per_atom": -0.26, "structure_is_from": "the Materials Project"}, {"formula": "In", "share_of_atoms": 0.25}, {"formula": "Sn", "share_of_atoms": 0.188}], "energy_above_that_mixture_meV_per_atom": 149}, "structure": {"cell": {"a": 7.181, "b": 9.631, "c": 5.825, "beta": 96.78}, "sites": [["Mg", "2a", 0, 0, 0], ["Mg", "4c", 0.1726, 0.3009, 0.199], ["In", "4c", 0.2345, 0.1981, 0.7074], ["Sn", "2b", 0, 0.9217, 0.5], ["Sn", "4c", 0.1071, 0.5291, 0.7718]], "relaxed_in": "r²SCAN", "before_relaxation": {"source": "a calculated one from the Alexandria database", "space_group": "C2", "cell": {"a": 7.626, "b": 9.274, "c": 5.795, "beta": 97.08}, "sites": [["Mg", "2a", 0, 0, 0], ["Mg", "4c", 0.1552, 0.335, 0.2147], ["In", "4c", 0.2296, 0.2143, 0.7219], ["Sn", "2b", 0, 0.9308, 0.5], ["Sn", "4c", 0.1205, 0.5641, 0.7747]]}}, "notes_on_the_results": {"notes": ["Another structure of this formula, one from Alexandria in space group Immm, lies 52 meV per atom below the crystal. That structure has a formation energy of −0.049 eV per atom and 24.1 Å³ per atom, and is listed with 8 atoms in its primitive cell. On its own mesh of k-points, that structure's gap is zero in r²SCAN.", "No lower state came from starting with parallel or opposed spins."]}, "run_times": {"relaxation_and_ground_state": ["The learned potential PET-MAD, first guess at the structure, which DFT may not use (8 atoms): 16 s on 4 vCPUs (AMD EPYC).", "r²SCAN single point, 7 runs (8 atoms): from 14 s (160 k-points, light settings) to 42 s (160 k-points, spin-polarised, light settings) on 4 vCPUs (Intel Xeon), summing to 3.1 min.", "r²SCAN single point, 5 runs: from 7 s (8 atoms, 160 k-points, spin-polarised, light settings) to 24 s (16 atoms, 98 k-points, spin-polarised, light settings) on 16 vCPUs, summing to 82 s.", "r²SCAN relaxation, 2 runs (8 atoms, 7 steps): 39 s (200 k-points) and 55 s (490 k-points) on 16 vCPUs (Intel Xeon).", "r²SCAN single point with band energies (8 atoms, 240 k-points, bands at 348 k-points): 11 s on 16 vCPUs (AMD EPYC).", "r²SCAN single point with density of states (8 atoms, 105 k-points, 840-point k-mesh for the density of states): 11 s on 16 vCPUs (Intel Xeon).", "r²SCAN+SOC single point with density of states (8 atoms, 105 k-points, 840-point k-mesh for the density of states): 25 s on 16 vCPUs (AMD EPYC).", "Together these used 73 vCPU-minutes."]}}